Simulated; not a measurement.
{"formula": "SrAuScTe3", "space_group": "P2_1/m", "property": "effective masses", "method": {"name": "r²SCAN+rVV10 without spin–orbit coupling or phonons, as the bare bands' conductivity masses, averaged over each edge's carriers at 300 K", "program": "The DFT code and BoltzTraP2 26.3.1"}, "notes": ["A carrier's mass is the harmonic mean over directions.", "The distance to the next band is the least at one k-point, among the states within 0.1 eV of the edge.", "Spin–orbit coupling on its heavy atoms can change the masses markedly.", "Coordinates of k are in the reciprocal axes of the conventional cell.", "The remaining notes are on the crystal's structure and ground state.", "Without spin–orbit coupling, a narrow gap in r²SCAN+rVV10 of a compound of Sb, Te, Hg or Tl can be too wide as well as too narrow.", "With spin–orbit coupling a gap in r²SCAN+rVV10 is usually too narrow, so it needn't be nearer the real one than the gap without."], "caution": "Some of these results are doubtful; see the notes after them.", "values": {"electron_mass_mₑ": 0.45, "electron_masses_by_direction_mₑ": {"at 7° from the normal to the bc plane": 0.28, "along b": 0.43, "at 7° from c": 1.6}, "electron_density_of_states_mass_mₑ": 0.56, "effective_density_of_conduction_states_at_300_K_per_cm3": 1e+19, "conduction_bottom_at": "zone-boundary point k = (0, 0, 0.5)", "distance_to_the_next_conduction_band_eV": 0.24, "hole_mass_mₑ": 0.31, "hole_masses_by_direction_mₑ": {"along b": 0.13, "at 20° from the normal to the bc plane": 0.82, "at 13° from [10−1]": 1.4}, "hole_density_of_states_mass_mₑ": 0.48, "effective_density_of_valence_states_at_300_K_per_cm3": 8.2e+18, "valence_top_at": "Γ", "distance_to_the_next_valence_band_eV": 0.3}, "structure": {"cell": {"a": 8.304, "b": 4.259, "c": 10.095, "beta": 104.6}, "sites": [["Sr", "2e", 0.2146, 0.25, 0.2783], ["Au", "2e", 0.0831, 0.25, 0.591], ["Sc", "2e", 0.6816, 0.25, 0.1667], ["Te", "2e", 0.0863, 0.25, 0.8639], ["Te", "2e", 0.5697, 0.25, 0.8614], ["Te", "2e", 0.7131, 0.25, 0.4595]], "relaxed_in": "r²SCAN+rVV10", "starting_structure": "a calculated one from the Alexandria database"}, "ground_state": {"method": "r²SCAN+rVV10", "program": "dft", "energy_above_hull_meV_per_atom": 26, "magnetic_order": "none"}, "notes_on_the_results": {"notes": ["The gap of these bands, 0.31 eV, is well under HSE06's with spin–orbit coupling, 0.55, so a light band's mass is probably too light."], "on_the_method": {"known_error": "These bands' gap is far from HSE06's, which our tests don't cover, and a light band's mass can then be off by a factor of two or more."}}, "run_times": {"this_property": ["r²SCAN+rVV10 single point with band energies, 6 runs (12 atoms, 60 k-points): from 12 s (bands at 48 k-points) to 24 s (bands at 320 k-points) on 16 vCPUs (AMD EPYC), summing to 2.0 min.", "BoltzTraP2, band interpolation and Boltzmann transport (12 atoms, 4 bands, 657 irreducible k-points): 21 s on 4 vCPUs (AMD EPYC).", "Together these used 33 vCPU-minutes."]}}